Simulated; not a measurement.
{"formula": "K5Pb3As3", "space_group": "Pnma", "property": "orbital make-up of the electronic states", "method": {"name": "r²SCAN+rVV10, with Löwdin's projections of the states", "program": "our DFT code", "known_error": "In our tests on 61 crystals, our DFT code and VASP agreed within 0.05 eV on a centre and 1 point on a share nine times in ten, but another choice of orbitals often changes a share by 10 to 60% of itself, and typically moves a centre by 0.1 eV, or by 0.3 for an early metal's d and 0.7 for a metal's p."}, "notes": ["Our DFT code projects the states on free atoms' orbitals, made orthogonal by Löwdin's method, and our own script averages over energy, so counts and shares are approximate.", "A shell's centre is the mean energy of the middle 80% of its filled states, over all its element's atoms, and its marks are the means around their 10% and 90% points. Its count includes its share of the bonds, so a formally empty shell has one too.", "Energies are from the valence-band top, and states are counted down to −17 eV. A shell may have gaps between its marks, so its centre is a mean and needn't be a level. Weight in a distant band can pull a mark far out, and the centre too.", "The shares of the highest filled and the lowest empty state are means over any states that are degenerate with them. Those within 0.3 eV can differ, since a flatter band nearby can outweigh that state.", "The rest of the states lies in shells that aren't named, such as most elements' outer s, or in no orbital, as between the atoms. Most metals' empty p shells aren't projected on, so their neighbours' counts and shares take in part of that weight.", "These states are calculated without spin–orbit coupling, which would split Pb 6p.", "The remaining notes are on the crystal's structure and ground state.", "Without spin–orbit coupling, the gap in r²SCAN+rVV10 of a compound of Pb, Bi or Po can be far wider than the real one, as it is in PbTe and Bi₂Te₃.", "With spin–orbit coupling a gap in r²SCAN+rVV10 is usually too narrow, so it needn't be nearer the real one than the gap without."], "caution": "The crystal's structure or ground state is in some doubt; see the notes after the results.", "structure": {"cell": {"a": 19.435, "b": 12.049, "c": 6.548}, "sites": [["K", "4a", 0, 0, 0], ["K", "4c", 0.1025, 0.25, 0.0469], ["K", "4c", 0.3788, 0.25, 0.2382], ["K", "8d", 0.1784, 0.5465, 0.269], ["Pb", "4c", 0.1951, 0.25, 0.5593], ["Pb", "8d", 0.0447, 0.1169, 0.5186], ["As", "4c", 0.4562, 0.25, 0.741], ["As", "8d", 0.153, 0.0513, 0.7639]], "relaxed_in": "r²SCAN+rVV10", "starting_structure": "a calculated one from the Materials Project"}, "values": {"filled_shells": {"K 3p": {"electrons_per_atom": 6.0, "centre_eV": -14.72, "lower_mark_eV": -15.1, "upper_mark_eV": -14.3}, "Pb 6s": {"electrons_per_atom": 1.7, "centre_eV": -8.02, "lower_mark_eV": -11.0, "upper_mark_eV": -4.2}, "Pb 6p": {"electrons_per_atom": 2.4, "centre_eV": null, "lower_mark_eV": null, "upper_mark_eV": -0.6}, "As 4s": {"electrons_per_atom": 1.7, "centre_eV": -9.53, "lower_mark_eV": -11.1, "upper_mark_eV": -7.0}, "As 4p": {"electrons_per_atom": 4.1, "centre_eV": -1.36, "lower_mark_eV": -3.7, "upper_mark_eV": -0.5}}, "shares_within_0.3_eV_of_the_valence_band_top_percent": {"Pb 6p": 64, "As 4p": 18, "Pb 6s": 11, "As 4s": 1, "the rest": 7}, "shares_within_0.3_eV_of_the_conduction_band_bottom_percent": {"Pb 6p": 46, "As 4p": 20, "As 4s": 4, "Pb 6s": 3, "the rest": 26}, "shares_of_the_highest_filled_state_percent": {"Pb 6p": 71, "As 4p": 13, "Pb 6s": 10, "the rest": 5}, "shares_of_the_lowest_empty_state_percent": {"Pb 6p": 54, "As 4p": 16, "As 4s": 4, "Pb 6s": 2, "the rest": 24}}, "ground_state": {"method": "r²SCAN+rVV10", "program": "our DFT code", "energy_above_hull_meV_per_atom": 0, "magnetic_order": "none"}, "notes_on_the_results": {"notes": ["Part of Pb 6p lies far down, among the s bands, which pull its lower mark down to −8.4 eV, and can pull its centre too, which comes out at −2.27 eV, so neither is given as a value.", "The highest energy at which K 3p holds most of the states is −14.25 eV, and the next band begins 2.85 eV above that.", "The remaining notes are on the crystal's structure and ground state.", "The ground state's band edges weren't searched for again with spin–orbit coupling, so its gap with that may be too wide."]}, "run_times": {"this_property": ["Our DFT code, r²SCAN+rVV10 single point with density of states (44 atoms, 36 k-points, 135-point k-mesh for the density of states): 4.9 min on 16 vCPUs (AMD EPYC)."]}}